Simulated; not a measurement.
{"formula": "Ti8Ni3Ru", "space_group": "P4/mmm", "property": "Bader charges", "method": {"name": "r²SCAN, with Bader's analysis of an all-electron density by linearised augmented plane waves (LAPW), on the structure that was relaxed by PAW", "program": "The DFT code, after a first analysis in the DFT code", "known_error": "LAPW is used since a first analysis by PAW showed a very flat density between the atoms. There a small change of the density can create, remove or multiply the electrons outside the atoms, and the DFT code warns that even a small error or strain can change an atom's charge by over 1 e. We give no figure for LAPW's own error, and these values are for one functional, one volume and one k-mesh, and for its default basis. A larger basis can still change or remove a faint maximum."}, "notes": ["Sites are numbered by element in the order of the structure's list, and are given only where an element's atoms differ by 0.05 e or more.", "A Bader charge is not an oxidation state: in a salt it's usually smaller, and in an alloy it also counts how the atoms share the space.", "Our own script averages the atoms' charges, and gives any maximum of the density on a bond between two like atoms of a non-metal or metalloid to those atoms.", "Electrons between the atoms, as in an electride, count as an atom's unless the density has a maximum there."], "values": {"mean_charges_e": {"Ti": 0.83, "Ni": -1.43, "Ru": -1.66}, "charges_of_unlike_sites_e": {"Ti1": 0.82, "Ti2": 0.7, "Ti3": 0.83, "Ti4": 0.95}, "mean_basin_volumes_Å3": {"Ti": 12.3, "Ni": 17.9, "Ru": 20.6}, "electrons_outside_the_atoms_per_formula_unit": 0.66}, "structure": {"cell": {"a": 3.021, "c": 19.228}, "sites": [["Ti", "2g", 0, 0, 0.1706], ["Ti", "2g", 0, 0, 0.3269], ["Ti", "2h", 0.5, 0.5, 0.0783], ["Ti", "2h", 0.5, 0.5, 0.4201], ["Ni", "1a", 0, 0, 0], ["Ni", "2h", 0.5, 0.5, 0.2489], ["Ru", "1b", 0, 0, 0.5]], "relaxed_in": "r²SCAN", "starting_structure": "a calculated one, made by putting other elements into a structure from the Materials Project or the Crystallography Open Database and relaxing it with the learned potential PET-OMat"}, "ground_state": {"method": "r²SCAN", "program": "dft", "energy_above_hull_meV_per_atom": 10, "magnetic_order": "none"}, "notes_on_the_results": {"notes": ["The density has maxima away from the nuclei, whose 0.66 electrons per formula unit belong to no atom.", "Those maxima are faint: on the way to a nearby nucleus the density falls by at most 0.43%. The charges of a formula unit's atoms add up to the electrons outside the atoms, and so depend on them too.", "Without the faint maxima, the charge of one of Ti's sites would be about 0.11 e lower, by a rough estimate that shares each maximum equally among its nearest atoms.", "A run by PAW on the same build, with a cutoff of 700 eV, has 0.60 electrons per formula unit outside the atoms, and the same charges within 0.02 e."]}, "run_times": {"this_property": ["r²SCAN single point with Bader charges (12 atoms, 512 k-points): 49 s on 4 vCPUs (AMD EPYC).", "r²SCAN all-electron LAPW single point with Bader charges (12 atoms, 512 k-points): 3.1 min on 4 vCPUs (Intel Xeon).", "r²SCAN single point with Bader charges (12 atoms, 512 k-points, 700 eV cutoff): 40 s on 4 vCPUs (Intel Xeon).", "Together these used 18 vCPU-minutes."]}}